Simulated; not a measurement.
{"formula": "IrSi3As2", "space_group": "P1", "property": "dielectric response", "method": {"name": "r²SCAN perturbation theory, at 0 K", "program": "dft", "known_error": "In our tests against measurements, in r²SCAN, electronic permittivities over 5, in transition metals' compounds, were typically 16% too high (12 crystals), and static ones under 20 in those compounds were 13% off (10, mostly measured at room temperature)."}, "notes": ["In our tests on crystals that have gaps under 1.5 eV and no Pb or Bi, the electronic permittivity was up to 40% off.", "The indices and the reflectance, at normal incidence, hold well below the gap and above the vibrations, and the polarisability is by Clausius and Mossotti's relation. A single permittivity is a mean over directions, and the single index and the reflectance follow from the mean electronic permittivity. The principal indices are listed lowest first, and the birefringence is their spread.", "Tensors have x along a and y in the plane of a and b, and a Born tensor is that of the atom at its site's listed position, with a row for each direction of the field. An element's sites are numbered in the structure's order.", "The listed frequencies are harmonic, at Γ and transverse, with each degenerate set given once. Stability away from Γ wasn't calculated.", "The static permittivity is for a cell that keeps its shape, so it leaves out any part from a piezoelectric strain.", "The values leave out spin–orbit coupling."], "caution": "Some of these results are doubtful; see the notes after them.", "values": {"static_permittivity": 19.9, "electronic_permittivity": 17.1, "ionic_permittivity": 2.78, "refractive_index": 4.13, "principal_refractive_indices": [3.961, 4.185, 4.25], "birefringence": 0.289, "reflectance_below_the_gap": 0.373, "electronic_polarisability_Å3_per_formula_unit": 21.8, "static_permittivity_tensor": [[18.8, -0.8, 0.7], [-0.8, 19.5, 0.4], [0.7, 0.4, 21.3]], "electronic_permittivity_tensor": [[16.1, -0.6, 0.7], [-0.6, 17.4, 0], [0.7, 0, 17.8]], "born_charges_e": [{"site": "Ir1", "mean": -3.95, "tensor": [[-4.29, 0.4, 0.45], [0.31, -3.32, -0.95], [-0.16, -0.53, -4.25]]}, {"site": "Ir2", "mean": -4.19, "tensor": [[-4.5, 0.26, -0.08], [0.23, -3.04, -0.23], [-0.22, -0.31, -5.03]]}, {"site": "Si1", "mean": 2.0, "tensor": [[2.24, -0.02, -0.35], [0.15, 2.11, 0.35], [0.1, 0.12, 1.66]]}, {"site": "Si2", "mean": 2.18, "tensor": [[2.03, -0.96, 0.41], [-0.53, 2.31, -0.11], [0.3, -0.23, 2.22]]}, {"site": "Si3", "mean": 1.86, "tensor": [[2.02, 0, 0.2], [-0.14, 1.65, -0.53], [-0.14, -0.36, 1.91]]}, {"site": "Si4", "mean": 1.25, "tensor": [[1.25, 0.54, -0.06], [0.07, 1.03, 0.18], [-0.19, 0.23, 1.47]]}, {"site": "Si5", "mean": 1.74, "tensor": [[2.1, -0.5, 0.14], [-0.3, 0.98, 0.5], [0.36, 0.3, 2.14]]}, {"site": "Si6", "mean": 2.12, "tensor": [[2.03, -0.16, -0.31], [-0.23, 2.05, -0.01], [-0.12, 0.1, 2.27]]}, {"site": "As1", "mean": -0.63, "tensor": [[-0.37, -0.15, -0.13], [0.15, -0.81, 0.1], [0.28, 0.18, -0.72]]}, {"site": "As2", "mean": -0.87, "tensor": [[-0.61, 0.23, -0.11], [0.18, -1.47, 0.29], [0.08, 0.27, -0.54]]}, {"site": "As3", "mean": -1.0, "tensor": [[-1.32, 0.46, 0.28], [0.2, -0.9, 0.19], [0.28, 0.39, -0.79]]}, {"site": "As4", "mean": -0.51, "tensor": [[-0.59, -0.09, -0.44], [-0.1, -0.59, 0.22], [-0.55, -0.15, -0.35]]}], "infrared_active_frequencies_cm-1": [109, 123, 128, 134, 147, 151, 157, 162, 168, 178, 182, 193, 193, 208, 215, 249, 265, 297, 313, 327, 338, 346, 350, 364, 378, 392, 395, 402, 414, 416, 442, 499, 518], "permittivity_that_each_adds": [0.01, 0.0, 0.02, 0.18, 0.12, 0.2, 0.16, 0.01, 0.03, 0.07, 0.03, 0.08, 0.11, 0.03, 0.08, 0.1, 0.2, 0.17, 0.22, 0.06, 0.06, 0.04, 0.12, 0.05, 0.05, 0.01, 0.15, 0.1, 0.04, 0.09, 0.16, 0.02, 0.01], "other_optical_frequencies_cm-1": [], "highest_polar_longitudinal_frequency_cm-1": 518}, "structure": {"cell": {"a": 5.238, "b": 5.674, "c": 7.8, "alpha": 95.21, "beta": 93.18, "gamma": 109.23}, "sites": [["Ir", "1a", 0, 0, 0], ["Ir", "1a", 0.1196, 0.2443, 0.3828], ["Si", "1a", 0.1813, 0.7379, 0.8231], ["Si", "1a", 0.3413, 0.0176, 0.2135], ["Si", "1a", 0.4602, 0.2862, 0.6214], ["Si", "1a", 0.7108, 0.6155, 0.0764], ["Si", "1a", 0.7798, 0.2522, 0.1608], ["Si", "1a", 0.8189, 0.8866, 0.481], ["As", "1a", 0.3138, 0.3953, 0.891], ["As", "1a", 0.428, 0.6596, 0.2976], ["As", "1a", 0.6249, 0.975, 0.7415], ["As", "1a", 0.9145, 0.5299, 0.5617]], "relaxed_in": "r²SCAN", "starting_structure": "a calculated one from the Alexandria database"}, "ground_state": {"method": "r²SCAN", "program": "dft", "energy_above_hull_meV_per_atom": 75, "magnetic_order": "none"}, "notes_on_the_results": {"notes": ["The k-mesh may be coarse for the vibrations. It wasn't refined further, since a small error in their forces would change the static permittivity by under 4%.", "The least direct gap is only 1.01 eV in r²SCAN, whose gaps are usually too narrow, so the electronic permittivity and the figures that grow with it may be too large. In our tests r²SCAN's ε∞ was 7% above measurement in GaAs, but 29% in Cu₂O, whose band edge has d states.", "Of the 2.78 that the ions add to the mean permittivity, 0.22 comes from the vibration at 313 cm⁻¹ (kinetic energy 86% Si). The lowest vibration that adds 0.1 or more is at 134 cm⁻¹ (53% As, 31% Ir and 16% Si), and adds 0.18. The polar vibrations' mean frequency, weighted by what each adds and taken over inverse squares, is 218 cm⁻¹.", "The lowest optical vibration's kinetic energy is 70% Ir and 20% As, and the highest one's 99% Si.", "The remaining notes are on the crystal's structure and ground state.", "At its size, the gap in r²SCAN is typically 20 to 40% too narrow, by our tests, and can be under half the real one."]}, "run_times": {"this_property": ["r²SCAN DFPT Γ-point phonons, permittivity and Born charges with their ground state (12 atoms, 120 k-points, 432-point k-mesh for the density and further k-points of its own for the field's response): 8.8 min on 16 vCPUs (Intel Xeon)."]}}